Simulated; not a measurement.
{"material": "P2₁/c Pd₇Se₂(001) on Im-3m W(110)", "family": "joints between two conductors", "design": {"substrate": "W", "film": "Pd7Se2", "fit": 1}, "method": "One abrupt interface between two stoichiometric slabs in vacuum, at 0 K, with the film strained to the substrate. Indices are on the axes of each space group's standard setting. Each crystal was relaxed beforehand in r²SCAN+rVV10 in VASP. The learned potential PET-MAD ranked its faces and endings, and with D3 chose the arrangement, and but for magnetic metals and some other magnets set the film's thinning and inner displacements and each slab's far face, which DFT holds as they are. r²SCAN+rVV10 in our DFT code (PAW, 480 eV, dipole correction) relaxed up to 6 Å on each side of the interface, and the same atoms of each slab alone, for up to three pairs of endings. The values are those of the pair with the highest work of separation less the cost of its two cuts, which is the potential's less what the bare slabs gain in DFT.", "check_against_measurements": {"summary": "The works were compared with published values for 30 pairs. The 6 pairs of solid elements, whose values rest on estimated surface energies, were 0.27 J/m² off (root mean square), but the 24 of a metal on a carbide, nitride or boride, mostly measured as liquid drops and then raised by 28% (the median by which the solid metals' calculated surface energies exceed their liquids' measured surface tensions), were 1.3 J/m² too high on average, and their differences hardly beat predicting none (1.15 against 1.26 J/m²). The work functions of 41 faces, nearly all of elements, were 0.31 eV off, and 0.11 eV too low on average. Works between other compounds, and the distance, are unchecked. About a fifth of the library was added after this comparison: most of its magnets, ordered alloys and semimetals, every crystal of over 24 atoms, and those with Pr, Nd or a noble gas.", "properties": {"work of separation": {"bar": "missed, with an error in a change of 1.18 J/m², against a bar of 0.45 and 1.44 for predicting no change", "least_change_taken_as_resolved": "1.45 J/m²"}, "contact potential": {"bar": "missed, with an error in a change of 0.41 eV, against a bar of 0.30 and 0.82 for predicting no change", "least_change_taken_as_resolved": "0.45 eV"}}}, "warnings": ["Nothing tests how far the two crystals would react in time, or whether this interface could be grown. Other faces, endings or oxygen contents can give very different values."], "caution": "Some of these results are doubtful; see the notes after them.", "substrate": {"formula": "W", "space_group": "Im-3m", "lattice_lengths_A": [3.159, 3.159, 3.159], "face": "(110)", "cells_in_the_ending": 1, "outer_planes_before_relaxing": "W, W at 2.2 Å", "bare_work_function_eV": 4.99}, "film": {"formula": "Pd7Se2", "space_group": "P2_1/c", "lattice_lengths_A": [5.568, 5.364, 9.458], "face": "(001)", "cells_in_the_ending": 1, "outer_planes_before_relaxing": "Pd, Pd at 0.7 Å, PdSe at 1.3 Å, Pd at 2.0 Å", "on_the_relaxed_bare_face": "each element's outermost atom lies at a depth of 0.0 Å for Se and 0.3 Å for Pd", "note": "The lattice lengths are the unstrained crystal's, and the bare levels the strained film's.", "bare_work_function_eV": 4.97}, "fit": "3 cells of Pd₇Se₂(001) on 12 of W(110), with [100] along [1-1-1], in 84.7 Å² and 153 atoms; the film is strained by −1.7% and −3.8% in the plane and +4.8% along its normal", "values": {"work_of_separation_J_per_m2": 3.82, "shortest_distance_across_A": 2.55, "contact_potential_eV": -0.02}, "standard_errors": {"work_of_separation_J_per_m2": 0.02, "contact_potential_eV": 0.07, "shortest_distance_across_A": 0.01}, "definitions": {"work_of_separation_J_per_m2": "The energy to part the interface into two relaxed slabs, with the film still strained.", "shortest_distance_across_A": "The shortest distance between an atom of the substrate and one of the film.", "contact_potential_eV": "The film's work function less the substrate's, on the bare faces that join.", "standard_errors": "Rough allowances for tied endings, a field in a slab, charge in r²SCAN's bands or a semimetal's gap on the k-mesh. They aren't statistical, and leave out the method's own error."}, "search": ["the learned potential PET-MAD, with D3's dispersion, relaxed 32 placings of 2 pairs of endings, and has a work of separation of 3.99 J/m² for this one", "Pd₇Se₂ ends, before relaxing and in one cell of its face, in Pd, Pd at 0.7 Å, PdSe at 1.3 Å, Pd at 2.0 Å"], "other_endings": ["in the same DFT with Pd₇Se₂ ending in Pd, PdSe at 0.6 Å, Pd at 1.3 Å, Pd at 2.1 Å, which ranks 0.03 J/m² behind: contact potential +0.12 eV and work of separation 3.78 J/m², with a bare work function of 5.10 eV for Pd₇Se₂ and Se–W nearest across (its joined cell's furthest atom, of Pd, moved 2.08 Å; less sure, for a rearranged joined cell and a slab that may have changed form)", "another pair of endings ties with the first, in this ranking or in the potential's alone, so its values could have come first"], "bonding": "shortest distance across 2.55 Å (Pd–W, the film's atom first); contacts within 1.17 times their covalent radii and 0.7 Å of both atoms' shortest: Pd–W 31.9 per nm² at 2.55–3.15 Å, Se–W 11.8 per nm² at 2.59–3.18 Å", "structure": {"cell_A": [[5.471, 0.0, 0.0], [0.0, 15.475, 0.0], [0.0, 0.0, 40.32]], "symbols": "W W W W W W W W W W W W W W W W W W W W W W W W W W W W W W W W W W W W W W W W W W W W W W W W W W W W W W W W W W W W W W W W W W W W W W W W Pd Se Pd Pd Pd Pd Se Pd Pd Pd Se Pd Pd Pd Pd Se Pd Pd Pd Se Pd Pd Pd Pd Se Pd Pd Pd Se Pd Pd Pd Pd Se Pd Pd Pd Se Pd Pd Pd Pd Se Pd Pd Pd Se Pd Pd Pd Pd Se Pd Pd Pd Se Pd Pd Pd Pd Se Pd Pd Pd Se Pd Pd Pd Pd Se Pd Pd Pd Se Pd Pd Pd Pd Se Pd Pd", "substrate_atoms": 72, "positions_from_the_learned_potential_A": [[0.91, 1.29, 6.7], [0.0, 0.0, 8.85], [0.91, 1.29, 11.08], [0.0, 0.0, 13.31], [0.91, 1.29, 15.55], [0.0, 0.05, 17.71], [3.65, 1.29, 6.7], [2.74, 0.0, 8.85], [3.65, 1.29, 11.08], [2.74, 0.0, 13.32], [3.63, 1.3, 15.55], [2.7, 0.0, 17.76], [2.74, 3.87, 6.7], [1.82, 2.58, 8.85], [2.74, 3.87, 11.08], [1.82, 2.58, 13.32], [2.72, 3.88, 15.55], [1.81, 2.6, 17.81], [1.82, 6.45, 6.7], [0.91, 5.16, 8.85], [1.82, 6.45, 11.08], [0.91, 5.16, 13.32], [1.83, 6.46, 15.57], [0.89, 5.2, 17.74], [0.91, 9.03, 6.7], [0.0, 7.74, 8.85], [0.91, 9.03, 11.08], [5.47, 7.73, 13.31], [0.92, 9.03, 15.55], [0.01, 7.74, 17.68], [0.0, 3.87, 6.7], [4.56, 2.58, 8.85], [0.0, 3.87, 11.08], [4.56, 2.58, 13.31], [5.46, 3.88, 15.56], [4.54, 2.58, 17.72], [4.56, 6.45, 6.7], [3.65, 5.16, 8.85], [4.56, 6.45, 11.08], [3.64, 5.16, 13.32], [4.55, 6.45, 15.55], [3.6, 5.14, 17.8], [3.65, 9.03, 6.7], [2.74, 7.74, 8.85], [3.65, 9.03, 11.08], [2.73, 7.74, 13.32], [3.63, 9.02, 15.54], [2.75, 7.75, 17.87], [2.74, 11.61, 6.7], [1.82, 10.32, 8.85], [2.74, 11.61, 11.08], [1.82, 10.32, 13.31], [2.74, 11.61, 15.54], [1.79, 10.33, 17.76], [1.82, 14.19, 6.7], [0.91, 12.9, 8.85], [1.82, 14.19, 11.08], [0.91, 12.9, 13.31], [1.83, 14.19, 15.54], [0.95, 12.89, 17.73], [0.0, 11.61, 6.7], [4.56, 10.32, 8.85], [0.0, 11.61, 11.08], [4.56, 10.31, 13.31], [0.01, 11.61, 15.54], [4.53, 10.26, 17.7], [4.56, 14.19, 6.7], [3.65, 12.9, 8.85], [4.56, 14.19, 11.08], [3.65, 12.89, 13.31], [4.56, 14.18, 15.56], [3.68, 12.88, 17.75], [2.02, 0.79, 32.85], [5.42, 1.88, 33.62], [1.25, 3.37, 32.27], [4.72, 5.22, 32.19], [3.92, 2.59, 31.73], [1.19, 1.33, 30.29], [2.79, 4.58, 30.77], [0.05, 3.94, 29.83], [3.99, 6.18, 29.29], [2.58, 3.24, 28.67], [0.2, 2.36, 28.06], [1.65, 5.56, 27.7], [4.62, 4.38, 27.2], [3.9, 1.8, 26.37], [1.4, 3.01, 25.89], [2.86, 4.93, 25.5], [0.46, 5.83, 24.93], [4.56, 3.52, 24.34], [2.85, 1.43, 23.74], [0.57, 2.05, 22.75], [1.82, 4.07, 23.14], [4.92, 5.25, 22.19], [3.87, 2.84, 21.75], [1.24, 1.14, 20.05], [2.69, 3.85, 19.89], [0.15, 3.75, 19.88], [4.77, 6.4, 19.77], [2.02, 11.11, 32.85], [5.42, 12.19, 33.62], [1.25, 13.69, 32.27], [4.72, 0.06, 32.19], [3.92, 12.91, 31.73], [1.19, 11.65, 30.29], [2.79, 14.9, 30.77], [0.05, 14.26, 29.83], [3.99, 1.02, 29.29], [2.58, 13.56, 28.67], [0.2, 12.68, 28.06], [1.65, 0.4, 27.7], [4.62, 14.69, 27.2], [3.9, 12.12, 26.37], [1.4, 13.33, 25.89], [2.86, 15.25, 25.5], [0.44, 0.68, 24.91], [4.53, 13.87, 24.36], [2.86, 11.8, 23.83], [0.49, 12.41, 22.9], [1.84, 14.42, 23.09], [4.8, 0.08, 22.23], [3.87, 13.09, 21.7], [1.98, 11.17, 21.29], [2.48, 13.82, 19.8], [0.03, 14.18, 19.96], [4.0, 1.03, 19.81], [2.02, 5.95, 32.85], [5.42, 7.03, 33.62], [1.25, 8.53, 32.27], [4.72, 10.37, 32.19], [3.92, 7.75, 31.73], [1.19, 6.49, 30.29], [2.79, 9.74, 30.77], [0.05, 9.1, 29.83], [3.99, 11.33, 29.29], [2.58, 8.4, 28.67], [0.2, 7.52, 28.06], [1.65, 10.72, 27.7], [4.62, 9.54, 27.2], [3.9, 6.96, 26.37], [1.4, 8.17, 25.89], [2.86, 10.09, 25.5], [0.43, 10.95, 24.95], [4.53, 8.64, 24.32], [2.86, 6.54, 23.64], [0.5, 7.28, 22.81], [1.88, 9.21, 23.18], [4.77, 10.41, 22.24], [3.81, 7.99, 21.59], [2.0, 6.24, 20.1], [3.24, 9.64, 19.85], [0.82, 8.8, 20.02], [5.3, 11.52, 19.79]], "relaxed_positions_A": [[0.91, 1.29, 6.7], [0.0, 0.0, 8.85], [0.91, 1.29, 11.08], [-0.0, 0.01, 13.31], [0.92, 1.3, 15.53], [0.0, 0.07, 17.71], [3.65, 1.29, 6.7], [2.74, 0.0, 8.85], [3.65, 1.29, 11.08], [2.74, 0.0, 13.31], [3.64, 1.3, 15.54], [2.73, 0.01, 17.76], [2.74, 3.87, 6.7], [1.82, 2.58, 8.85], [2.74, 3.87, 11.08], [1.82, 2.59, 13.31], [2.72, 3.88, 15.55], [1.81, 2.58, 17.82], [1.82, 6.45, 6.7], [0.91, 5.16, 8.85], [1.82, 6.45, 11.08], [0.91, 5.16, 13.32], [1.82, 6.46, 15.56], [0.86, 5.2, 17.76], [0.91, 9.03, 6.7], [0.0, 7.74, 8.85], [0.91, 9.03, 11.08], [5.47, 7.74, 13.31], [0.91, 9.04, 15.56], [0.01, 7.75, 17.7], [0.0, 3.87, 6.7], [4.56, 2.58, 8.85], [0.0, 3.87, 11.08], [4.56, 2.58, 13.31], [5.47, 3.88, 15.54], [4.58, 2.6, 17.71], [4.56, 6.45, 6.7], [3.65, 5.16, 8.85], [4.56, 6.45, 11.08], [3.64, 5.16, 13.32], [4.54, 6.46, 15.55], [3.58, 5.16, 17.79], [3.65, 9.03, 6.7], [2.74, 7.74, 8.85], [3.65, 9.03, 11.08], [2.73, 7.74, 13.32], [3.63, 9.03, 15.55], [2.72, 7.74, 17.85], [2.74, 11.61, 6.7], [1.82, 10.32, 8.85], [2.74, 11.61, 11.08], [1.82, 10.32, 13.32], [2.73, 11.61, 15.55], [1.74, 10.37, 17.77], [1.82, 14.19, 6.7], [0.91, 12.9, 8.85], [1.82, 14.19, 11.08], [0.91, 12.9, 13.31], [1.83, 14.19, 15.54], [0.94, 12.92, 17.76], [0.0, 11.61, 6.7], [4.56, 10.32, 8.85], [0.0, 11.61, 11.08], [4.56, 10.32, 13.32], [-0.01, 11.61, 15.55], [4.51, 10.28, 17.73], [4.56, 14.19, 6.7], [3.65, 12.9, 8.85], [4.56, 14.19, 11.08], [3.65, 12.9, 13.32], [4.56, 14.18, 15.56], [3.67, 12.88, 17.79], [2.06, 0.78, 32.91], [5.45, 1.86, 33.68], [1.29, 3.35, 32.33], [4.75, 5.2, 32.25], [3.96, 2.58, 31.79], [1.23, 1.32, 30.35], [2.83, 4.57, 30.83], [0.09, 3.93, 29.89], [4.03, 6.16, 29.35], [2.62, 3.23, 28.73], [0.24, 2.35, 28.12], [1.69, 5.54, 27.76], [4.65, 4.36, 27.26], [3.94, 1.78, 26.43], [1.44, 3.0, 25.95], [2.9, 4.92, 25.56], [0.5, 5.8, 25.0], [4.58, 3.5, 24.39], [2.9, 1.38, 23.77], [0.59, 2.02, 22.87], [1.86, 4.06, 23.12], [4.98, 5.24, 22.23], [3.94, 2.85, 21.81], [1.3, 0.97, 20.02], [2.75, 3.8, 19.91], [0.22, 3.68, 19.9], [4.81, 6.36, 19.76], [2.06, 11.09, 32.91], [5.45, 12.18, 33.68], [1.29, 13.67, 32.33], [4.75, 0.04, 32.25], [3.96, 12.89, 31.79], [1.23, 11.63, 30.35], [2.83, 14.89, 30.83], [0.09, 14.24, 29.89], [4.03, 1.0, 29.35], [2.62, 13.55, 28.73], [0.24, 12.66, 28.12], [1.69, 0.39, 27.76], [4.65, 14.68, 27.26], [3.94, 12.1, 26.43], [1.44, 13.31, 25.95], [2.9, 15.24, 25.56], [0.48, 0.66, 24.99], [4.56, 13.84, 24.4], [2.89, 11.75, 23.87], [0.5, 12.38, 22.9], [1.87, 14.37, 23.18], [4.9, 0.04, 22.23], [3.84, 13.06, 21.74], [2.03, 11.08, 21.27], [2.31, 13.93, 19.89], [-0.27, 14.16, 19.85], [4.04, 1.16, 19.79], [2.06, 5.93, 32.91], [5.45, 7.02, 33.68], [1.29, 8.51, 32.33], [4.75, 10.36, 32.25], [3.96, 7.73, 31.79], [1.23, 6.47, 30.35], [2.83, 9.73, 30.83], [0.09, 9.09, 29.89], [4.03, 11.32, 29.35], [2.62, 8.39, 28.73], [0.24, 7.5, 28.12], [1.69, 10.7, 27.76], [4.65, 9.52, 27.26], [3.94, 6.94, 26.43], [1.44, 8.16, 25.95], [2.9, 10.08, 25.56], [0.45, 10.95, 24.98], [4.55, 8.62, 24.39], [2.91, 6.5, 23.69], [0.55, 7.25, 22.94], [1.94, 9.19, 23.2], [4.8, 10.37, 22.26], [3.92, 7.93, 21.65], [2.04, 6.25, 20.03], [3.21, 9.47, 19.85], [0.7, 8.85, 19.98], [5.31, 11.54, 19.8]], "largest_force_eV_per_A": 0.079}, "notes_on_the_results": {"warnings": ["The joined cell has rearranged, moving an atom of Se in Pd₇Se₂ by 1.6 Å, and another search could end elsewhere.", "In the joined cell, through much of the slab of Pd₇Se₂, some distances between neighbours have changed by about 0.3 Å beyond any strain, so it may no longer have the structure that is named."]}, "run_times": ["structure search with the learned potential PET-MAD and D3 (153 atoms): 260 s on 16 vCPUs (AMD EPYC).", "r²SCAN+rVV10 relaxation of a slab in our DFT code, 5 runs (72 to 153 atoms): 140 to 1,317 s each on 16 vCPUs (AMD EPYC, Intel Xeon).", "r²SCAN+rVV10 single point of a slab in our DFT code, 5 runs (72 to 153 atoms): 71 to 769 s each on 16 vCPUs (Intel Xeon)."]}